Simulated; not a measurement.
{"formula": "KUBr5", "space_group": "C2/c", "property": "magnetic ground state among collinear orders", "method": {"name": "r²SCAN+U (U = 1 eV on uranium)", "program": "dft", "known_error": "On oxides and halides of Ce and uranium we have tested it on only two measured magnets, which are too few to give its error."}, "notes": ["The moments are spins alone, and a site's is that within a sphere whose radius is about 0.4 of its atom's shortest bond.", "A label such as Br2 counts that element's sites, in the structure's order.", "The values with spin–orbit coupling rest on a further run, with no atom moved and the spins started along c. All the others leave it out. A small change in an actinide's spin doesn't show that the coupling matters little.", "The moments on uranium are the spins alone, without the orbital moment, which opposes the spin and is usually as large or larger. The real moments on uranium, and their order, may be quite different, or they may vanish.", "In our tests on UO₂, CeO₂ and CeF₃, the gap in r²SCAN+U was about 1 to 3 eV too narrow (against the measured gaps in Chen and Kaltsoyannis, J. Phys. Chem. C 126, 11426, 2022; Lukens et al., Chemical Science, 2023; and Itoh et al., Journal of Luminescence, 2009).", "With spin–orbit coupling a gap in r²SCAN+U is usually too narrow, so it needn't be nearer the real one than the gap without."], "caution": "Some of these results are doubtful; see the notes after them.", "values": {"magnetic_order": "antiferromagnetic", "kind_of_order_is_decided_in_this_method": false, "net_moment_μB_per_formula_unit": 0.0, "site_moments_μB": {"U": [1.95, -1.95], "Br2": [0.03, -0.03], "Br3": [0.04, -0.04]}, "with_spin_orbit": {"sizes_of_spin_moments_μB": {"U": 1.82}}, "without_it_on_the_same_k_points": {"sizes_of_spin_moments_μB": {"U": 1.95}}, "list_of_orders": [{"order": "spins opposed in half of the U–U pairs at 5.66 Å and all at 7.63 Å", "energy_meV_per_magnetic_atom": -0.1}, {"order": "the ground state's order (spins opposed in all of the U–U pairs at 5.66 Å and none at 7.63 Å)", "energy_meV_per_magnetic_atom": -0.1}, {"order": "spins opposed in all of the U–U pairs at 5.66 Å and all at 7.63 Å", "energy_meV_per_magnetic_atom": -0.1}, {"order": "spins opposed in half of the U–U pairs at 5.66 Å and none at 7.63 Å", "energy_meV_per_magnetic_atom": -0.1}, {"order": "parallel spins", "energy_meV_per_magnetic_atom": 0}]}, "structure": {"cell": {"a": 12.604, "b": 8.614, "c": 11.315, "beta": 113.63}, "sites": [["K", "4e", 0, 0.4712, 0.25], ["U", "4a", 0, 0, 0], ["Br", "4e", 0, 0.0782, 0.25], ["Br", "8f", 0.0873, 0.2948, 1.0042], ["Br", "8f", 0.2176, 0.1167, 0.6236]], "relaxed_in": "r²SCAN+U (U = 1 eV on uranium)", "starting_structure": "a calculated one from the Alexandria database"}, "ground_state": {"method": "r²SCAN+U", "program": "dft", "energy_above_hull_meV_per_atom": 39}, "notes_on_the_results": {"notes": ["By their coarse meshes of k-points, the list's energies can be several meV off.", "The lowest orders that were compared lie within 1 meV per magnetic atom of each other, so in this method the crystal would order only below about 10 K, if at all, unless other pairs of spins couple more strongly.", "The magnetic order is undecided, since the lowest states are too close to rank with confidence. One of them has a net moment of 2.0 μB per formula unit, and the values are for another. Spins are opposed in all of the U–U pairs at 5.66 Å and in none at 7.63 Å. The spins form alternating (001) layers, 5.2 Å apart. The pairs that Br bridges at over 140° are U–Br–U at 5.66 Å (153°), all opposed.", "This is the lowest state found from eight collinear starts. The list's distances and energies, per U, are from rougher runs with fewer k-points, on the structure relaxed from parallel spins. With the full k-points, and relaxed only where that promised a gain, this state lies 0.2 meV per U below parallel spins. Relaxing this order promised next to no gain, so its structure is the one to which the parallel start relaxed. The gap depends on the order: in r²SCAN+U and on the same k-points, another state, with a net moment of 2.0 μB per formula unit, has a gap that is 0.14 eV narrower. The list leaves out further states, from −0.1 up.", "The electrons with a U may settle in several states, and this is the lowest that a search found in this cell."]}}